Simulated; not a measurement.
{"formula": "Mn13FeSi2O22", "space_group": "P-3m1", "property": "band gap", "method": {"name": "HSE06, without phonons or spin–orbit coupling", "program": "dft", "known_error": "In our tests HSE06 and r²SCAN disagreed on which magnets are half-metals, as on Co₂MnSi and Co₂FeSi, and we have no test of one spin's gap against measurement."}, "notes": ["HSE06 exaggerates a metal's splitting of the spins, and can make a half-metal of one that really has no such gap, or no moments.", "The calculation keeps the crystal's symmetry, so it could miss a gap that needs orbitals or charges to order, or atoms to pair.", "The remaining notes are on the crystal's structure and ground state.", "r²SCAN+U can choose the wrong magnetic order, or give one to a crystal that really has none."], "caution": "The crystal's structure or ground state is in some doubt; see the notes after the results.", "structure": {"cell": {"a": 6.668, "c": 11.079}, "sites": [["Mn", "1a", 0, 0, 0], ["Mn", "3e", 0.5, 0, 0], ["Mn", "3f", 0.5, 0, 0.5], ["Mn", "6i", 0.1673, 0.8327, 0.2357], ["Fe", "1b", 0, 0, 0.5], ["Si", "2d", "1/3", "2/3", 0.7357], ["O", "2c", 0, 0, 0.2008], ["O", "2d", "1/3", "2/3", 0.5898], ["O", "6i", 0.1593, 0.8407, 0.4066], ["O", "6i", 0.1945, 0.8055, 0.057], ["O", "6i", 0.4668, 0.5332, 0.7855]], "relaxed_in": "r²SCAN+U (U = 1.7 eV on Mn and 2.5 eV on Fe)", "starting_structure": "a calculated one from the Materials Project"}, "values": {"band_gap_eV": 0.0, "gap_of_one_spin_eV": 4.18, "sizes_of_the_largest_moments_within_atomic_spheres_μB": {"Mn": 4.34, "Fe": 4.06}}, "ground_state": {"method": "r²SCAN+U", "program": "dft", "energy_above_hull_meV_per_atom": 59, "band_gap_eV": 0.0, "magnetic_order": "ferrimagnetic", "kind_of_order_is_decided_in_this_method": false}, "notes_on_the_results": {"notes": ["The valence and conduction bands overlap, by at least 0.06 eV.", "It is a half-metal in HSE06: the minority spin has a gap of 4.18 eV, with the Fermi level about 2.6 eV above the gap's lower edge.", "In r²SCAN+U it is a half-metal too.", "The remaining notes are on the crystal's structure and ground state.", "The magnetic order is undecided, since the lowest states are too close to rank with confidence.", "The crystal comes out as a metal with its U, which suits insulators: a U favours moments, and an order of charges or orbitals that would open a gap can be missed."]}, "run_times": {"this_property": ["HSE06 single point with band energies, 2 runs (38 atoms, 48 k-points, bands at 8 k-points, spin-polarised): 2.2 to 4.5 min each on 32 vCPUs.", "PBEsol+U single point, 2 runs (38 atoms, 9 k-points, spin-polarised): 12 to 24 s each on 4 vCPUs.", "PBEsol+U search for the lowest filling of the orbitals (38 atoms, 9 k-points, spin-polarised, light settings): 32 s on 4 vCPUs (Intel Xeon).", "Together these used 3.6 vCPU-hours."]}}